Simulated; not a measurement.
{"formula": "ZnGaAlTe2Se2", "space_group": "P1", "property": "relaxed structure and formation energy", "method": {"name": "r²SCAN+rVV10", "program": "dft", "known_error": "On compounds with a large volume per atom in our tests, it missed measured formation enthalpies by 0.06 eV per atom and volumes by 1.7% on average. Its competing phases and elements may have used any of our builds. Put on one zero, their energies agreed within 0.13 meV per atom in nine of ten, but about one magnetic run in fifty ended in another state."}, "notes": ["A learned potential took the relaxation's first steps, and DFT finished it. No distortion of lower symmetry was looked for, except any that an order of spins or orbitals brings, so the crystal may be unstable against one.", "The values with spin–orbit coupling rest on a further run, with no atom moved. All the others leave it out.", "The hull is built from a list of measured and predicted phases of these elements, in the same method. Most of those were relaxed by a learned potential and then loosely by DFT, which in a few left the potential's cell as it was.", "A label such as Te1 counts that element's sites, in the structure's order.", "Our list of phases has no other structure of this formula, so none was compared.", "The gap in r²SCAN+rVV10 is typically 20 to 30% too narrow, by our tests.", "With spin–orbit coupling a gap in r²SCAN+rVV10 is usually too narrow, so it needn't be nearer the real one than the gap without."], "values": {"formation_energy_eV_per_atom": -0.667, "energy_above_hull_meV_per_atom": 45, "cohesive_energy_eV_per_atom": 3.36, "band_gap_eV": 1.89, "gap_is_direct": false, "least_direct_gap_eV": 2.13, "density_g_per_cm3": 5.05, "volume_Å3_per_atom": 27.0, "magnetic_order": "none", "formation_energy_with_spin_orbit_eV_per_atom": -0.661, "band_gap_with_spin_orbit_eV": 1.76, "least_direct_gap_with_spin_orbit_eV": 1.99, "dimensions_of_bonding": 3, "is_polar": true, "nearest_neighbours_Å": {"Al–Se": 2.41, "Ga–Se": 2.44, "Zn–Se": 2.47, "Ga–Te": 2.61}, "neighbours": {"Zn": "2 Se at 2.47 Å and 2 Te at 2.63 and 2.64 Å [ZnSe₂Te₂ tetrahedron, angles 106 to 113°]", "Ga": "2 Se at 2.44 Å and 2 Te at 2.61 and 2.62 Å [GaSe₂Te₂ tetrahedron, angles 102 to 115°]", "Al": "2 Se at 2.41 Å and 2 Te at 2.62 Å [AlSe₂Te₂ tetrahedron, angles 106 to 114°]", "Te1 and Te2": "1 Ga at 2.61 to 2.62 Å, 1 Al at 2.62 Å and 1 Zn at 2.63 to 2.64 Å", "Se1 and Se2": "1 Al at 2.41 Å, 1 Ga at 2.44 Å and 1 Zn at 2.47 Å"}, "shortest_distances_of_other_pairs_Å": {"Zn–Al": 3.9, "Ga–Al": 3.92, "Zn–Ga": 3.94}, "lowest_mixture_of_other_formulas": [{"formula": "ZnAl2Se4", "space_group": "I-4", "share_of_atoms": 0.5, "formation_energy_eV_per_atom": -0.976, "structure_is_from": "the Materials Project"}, {"formula": "ZnGa2Te4", "space_group": "I-4", "share_of_atoms": 0.5, "formation_energy_eV_per_atom": -0.447, "structure_is_from": "the Materials Project"}], "energy_above_that_mixture_meV_per_atom": 45}, "structure": {"cell": {"a": 5.723, "b": 5.797, "c": 6.937, "alpha": 113.61, "beta": 113.95, "gamma": 90.07}, "sites": [["Zn", "1a", 0, 0, 0], ["Ga", "1a", 0.2709, 0.7668, 0.4972], ["Al", "1a", 0.4984, 0.5383, 0.9952], ["Te", "1a", 0.1018, 0.1502, 0.7266], ["Te", "1a", 0.8674, 0.3909, 0.2687], ["Se", "1a", 0.3927, 0.8989, 0.2526], ["Se", "1a", 0.6297, 0.6305, 0.741]], "relaxed_in": "r²SCAN+rVV10", "before_relaxation": {"source": "a calculated one from the Open Quantum Materials Database", "space_group": "P1", "cell": {"a": 5.81, "b": 5.849, "c": 7.023, "alpha": 113.54, "beta": 114.08, "gamma": 90.05}, "sites": [["Zn", "1a", 0, 0, 0], ["Ga", "1a", 0.2681, 0.7665, 0.4992], ["Al", "1a", 0.4992, 0.5393, 0.9988], ["Te", "1a", 0.0994, 0.1541, 0.727], ["Te", "1a", 0.8646, 0.3881, 0.2716], ["Se", "1a", 0.3946, 0.9008, 0.2563], ["Se", "1a", 0.6291, 0.6274, 0.7425]]}}, "notes_on_the_results": {"notes": ["Through its 2 Te and 2 Se, Zn shares corners with 4 Ga and 4 Al. Through its 2 Te and 2 Se, Ga shares corners with 4 Zn and 4 Al. Through its 2 Te and 2 Se, Al shares corners with 4 Zn and 4 Ga.", "The formation energy is relative to hcp Zn, α-Ga, fcc Al, trigonal Te and trigonal Se.", "No moments survive from a start with parallel spins.", "The band gap is indirect, from Γ to the zone-boundary point k = (0, 0, 0.5). The least direct gap lies at Γ. Here k is in the reciprocal axes of the conventional cell."]}, "run_times": {"relaxation_and_ground_state": ["The learned potential PET-MAD, first guess at the structure, which DFT may not use (7 atoms): 13 s on 4 vCPUs (AMD EPYC).", "r²SCAN+rVV10 single point, 2 runs (7 atoms): 10 s (36 k-points) and 23 s (4×4×4 k-mesh, spin-polarised) on 4 vCPUs (AMD EPYC).", "r²SCAN+rVV10 single point (7 atoms, 240 k-points): 15 s on 16 vCPUs (AMD EPYC).", "r²SCAN+rVV10 relaxation (7 atoms, 4×4×4 k-mesh, 6 steps): 12 s on 16 vCPUs (AMD EPYC).", "r²SCAN+rVV10 single point with band energies (7 atoms, 4×4×4 k-mesh, bands at 196 k-points): 19 s on 16 vCPUs (AMD EPYC).", "r²SCAN+rVV10 single point with band energies (7 atoms, 4×4×4 k-mesh, bands at 44 k-points): 18 s on 4 vCPUs (AMD EPYC).", "r²SCAN+rVV10+SOC single point with band energies, 2 runs (7 atoms, 36 k-points): 14 s (bands at 11 k-points) and 18 s (with a search for the band edges over many further k-points) on 16 vCPUs (AMD EPYC).", "Together these used 25 vCPU-minutes."]}}